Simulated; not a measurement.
{"formula": "La2IrSi", "space_group": "Amm2", "property": "relaxed structure and formation energy", "method": {"name": "r²SCAN", "program": "dft", "known_error": "On alloys and other crystals with few anions or none in our tests, it missed measured formation enthalpies by 0.05 eV per atom and volumes by 1.5% on average. Its competing phases and elements may have used any of our builds. Put on one zero, their energies agreed within 0.13 meV per atom in nine of ten, but about one magnetic run in fifty ended in another state."}, "notes": ["A learned potential took the relaxation's first steps, and DFT finished it. No distortion of lower symmetry was looked for, except any that an order of spins or orbitals brings, so the crystal may be unstable against one.", "The values with spin–orbit coupling rest on a further run, with no atom moved. All the others leave it out.", "The hull is built from a list of measured and predicted phases of these elements, in the same method. Most of those were relaxed by a learned potential and then loosely by DFT, which in a few left the potential's cell as it was.", "In our tests the cohesive energies of 22 transition metals missed by 0.4 eV per atom on average, and a compound carries its elements' errors in proportion.", "The states at the Fermi level are averaged over about 0.1 eV.", "A label such as La1 counts that element's sites, in the structure's order.", "The formation energy is relative to double hcp La, fcc Ir and diamond Si.", "Our list of phases has no other structure of this formula, so none was compared."], "structure": {"cell": {"a": 4.295, "b": 4.477, "c": 10.521}, "sites": [["La", "2a", 0, 0, 0], ["La", "2b", 0.5, 0, 0.2864], ["Ir", "2a", 0, 0, 0.7077], ["Si", "2b", 0.5, 0, 0.5885]], "relaxed_in": "r²SCAN", "before_relaxation": {"source": "a calculated one from the Alexandria database", "space_group": "Amm2", "cell": {"a": 4.26, "b": 4.442, "c": 10.658}, "sites": [["La", "2a", 0, 0, 0], ["La", "2b", 0.5, 0, 0.2847], ["Ir", "2a", 0, 0, 0.7099], ["Si", "2b", 0.5, 0, 0.5848]]}}, "values": {"formation_energy_eV_per_atom": -0.827, "energy_above_hull_meV_per_atom": 66, "cohesive_energy_eV_per_atom": 5.74, "band_gap_eV": 0.0, "states_at_fermi_level_per_eV_per_atom": 0.85, "unenhanced_sommerfeld_coefficient_mJ_per_K2_per_mol_of_atoms": 2.0, "density_g_per_cm3": 8.18, "volume_Å3_per_atom": 25.29, "magnetic_order": "none", "formation_energy_with_spin_orbit_eV_per_atom": -0.824, "band_gap_with_spin_orbit_eV": 0.0, "states_at_fermi_level_with_spin_orbit_per_eV_per_atom": 0.87, "dimensions_of_bonding": 3, "is_polar": true, "nearest_neighbours_Å": {"Ir–Si": 2.49, "La–Si": 3.06, "La–Ir": 3.08}, "neighbours": {"La1": "3 Ir (1 at 3.08 and 2 at 3.13 Å), 4 Si at 3.24 Å and 6 La (2 at 3.70 and 4 at 3.83 Å)", "La2": "3 Si (2 at 3.06 and 1 at 3.18 Å), 4 Ir at 3.21 Å and 6 La (2 at 3.70 and 4 at 3.83 Å)", "Ir": "2 Si at 2.49 Å (119° apart) and 7 La (1 at 3.08, 2 at 3.13 and 4 at 3.21 Å)", "Si": "2 Ir at 2.49 Å (119° apart) and 7 La (2 at 3.06, 1 at 3.18 and 4 at 3.24 Å)"}, "lowest_mixture_of_other_formulas": [{"formula": "LaIrSi", "space_group": "P2_13", "share_of_atoms": 0.45, "formation_energy_eV_per_atom": -1.099, "structure_is_from": "the Materials Project"}, {"formula": "La5IrSi2", "space_group": "Pnma", "share_of_atoms": 0.4, "formation_energy_eV_per_atom": -0.74, "structure_is_by_analogy": true}, {"formula": "La2Ir", "space_group": "Pnma", "share_of_atoms": 0.15, "formation_energy_eV_per_atom": -0.685, "structure_is_from": "Alexandria"}], "energy_above_that_mixture_meV_per_atom": 66}, "notes_on_the_results": {"notes": ["The relaxed crystal is itself among the listed phases, one from Alexandria.", "No lower state came from starting with parallel or opposed spins."]}, "run_times": {"relaxation_and_ground_state": ["The learned potential PET-MAD, first guess at the structure, which DFT may not use (4 atoms): 10 s on 4 vCPUs (Intel Xeon).", "r²SCAN single point, 15 runs: from 5 s (4 atoms, 384 k-points, light settings) to 45 s (8 atoms, 168 k-points, spin-polarised, light settings) on 4 vCPUs, summing to 4.7 min.", "r²SCAN single point (8 atoms, 192 k-points, spin-polarised, light settings): 23 s on 16 vCPUs (AMD EPYC).", "r²SCAN relaxation (4 atoms, 420 k-points, 7 steps): 33 s on 4 vCPUs (Intel Xeon Platinum 8488C).", "r²SCAN relaxation (4 atoms, 2,048 k-points, 7 steps): 28 s on 16 vCPUs (AMD EPYC).", "r²SCAN single point with band energies (4 atoms, 480 k-points, bands at 347 k-points): 6 s on 16 vCPUs (AMD EPYC).", "r²SCAN single point with density of states (4 atoms, 1,890 k-points): 27 s on 4 vCPUs (AMD EPYC 9R45).", "r²SCAN+SOC single point with density of states (4 atoms, 1,890 k-points): 27 s on 16 vCPUs (AMD EPYC).", "Together these used 46 vCPU-minutes."]}}